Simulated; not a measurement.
{"formula": "Al4Sb3As", "space_group": "P-43m", "property": "phonon-limited carrier mobility", "of": {"carriers": "electrons"}, "method": {"name": "Iterated Boltzmann equation with all phonons and electron–phonon matrix elements in PBEsol at the structure given, dipoles and quadrupoles included, on bands that our own script fitted to HSE06's, with spin–orbit coupling in the bands but not in the permittivities", "program": "ABINIT 10.8.3, and our DFT code for HSE06's bands", "known_error": "It leaves out defects, dopants and two-phonon scattering, and in our tests on ten mobilities it gave 0.7 to 3.2 times the measured value, and typically 1.7 times."}, "notes": ["The mobility is the ordered model's. Order can split the bands' edges, and scattering by disorder is left out, so the disordered alloy's may be several times lower.", "The remaining notes are on the crystal's structure and ground state.", "Without spin–orbit coupling, a narrow gap in r²SCAN+rVV10 of a compound of Sb, Te, Hg or Tl can be too wide as well as too narrow.", "With spin–orbit coupling a gap in r²SCAN+rVV10 is usually too narrow, so it needn't be nearer the real one than the gap without."], "values": {"drift_mobility_300K_cm2_per_V_s": 2500, "weighted_mobility_300K_cm2_per_V_s": 200, "diffusion_coefficient_300K_cm2_per_s": 65, "momentum_relaxation_time_300K_fs": 280, "acoustic_branches_share_of_resistance_to_nearest_5_percent": 0, "conductivity_mass_300K_in_electron_masses": 0.2, "density_of_states_mass_of_all_valleys_300K_in_electron_masses": 0.19, "effective_density_of_states_300K_1e19_per_cm3": 0.2, "modelled_seebeck_coefficient_at_1e18_per_cm3_300K_microvolt_per_K": -230, "modelled_highest_power_factor_300K_microwatt_per_cm_K2": 22, "electronic_permittivity": 10.0, "static_permittivity": 11.5, "highest_phonon_energy_meV": 43}, "structure": {"cell": {"a": 6.035}, "sites": [["Al", "4e", 0.2402, 0.2402, 0.2402], ["Sb", "3c", 0, 0.5, 0.5], ["As", "1a", 0, 0, 0]], "relaxed_in": "r²SCAN+rVV10", "starting_structure": "an ordered model of a disordered alloy, made by putting other elements into a structure from the Materials Project or the Crystallography Open Database and relaxing it with the learned potential PET-OMat"}, "ground_state": {"method": "r²SCAN+rVV10", "program": "our DFT code", "energy_above_hull_meV_per_atom": 25, "magnetic_order": "none"}, "notes_on_the_results": {"notes": ["The electrons lie in one valley at R. The band's next minimum is 0.15 eV further from the gap, in one valley at Γ.", "The permittivities are PBEsol's, with its gap widened by 0.69 eV, as much as HSE06 widens it between PBEsol's edges. 1/ε∞ − 1/ε₀, together with the polar phonons' energy, sets how strongly those of long wavelength scatter. At shorter wavelengths the scattering keeps more of PBEsol's own screening.", "The Seebeck coefficient and the power factor are from a model with these carriers alone, in which the conductivity is a power of the energy, fitted to the Boltzmann equation's solution. The power factor is the highest within the doping that the model covers, at about 2 × 10¹⁸ per cm³. The model leaves out scattering by dopants, screening by their carriers, and phonon drag. In our tests on 19 samples of seven crystals, within the doping that it covers, the model gave 0.3 to 1.4 times the measured Seebeck coefficients, and typically 0.8 times. It gave 1.2 to 6 times four measured power factors.", "With PBEsol's own bands (conductivity mass 0.19 mₑ) and electronic permittivity (11.8), the mobility would be about 1.4 times as high. With a third as many wavevectors for the carriers, the mobility changes by under 2%."]}, "run_times": {"this_property": ["ABINIT, PBEsol search for band valleys with its ground state (8 atoms, bands with spin–orbit coupling): 4.4 min on 32 vCPUs (AMD EPYC).", "ABINIT, PBEsol DFPT electron–phonon coupling with its ground state and iterative Boltzmann mobilities (8 atoms, 3×3×3 q-mesh, k-meshes up to 70×70×70 near the band edge, bands with spin–orbit coupling): 32 min on 60 vCPUs (AMD EPYC)."]}}